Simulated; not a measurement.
{"formula": "La2Ni2Pd5In", "space_group": "P4/mbm", "property": "electric field gradients and quadrupole couplings", "method": {"name": "r²SCAN", "program": "our DFT code", "known_error": "In our tests on 74 crystals, 83 quadrupole couplings of various elements lay typically 10% from the measured ones, and within 25% four times in five, though small ones can be far off."}, "notes": ["The gradients are for atoms at rest. Vzz is the tensor's principal value of largest size. A coupling is the size of eQVzz/h, for the isotope's tabulated quadrupole moment Q (Stone, IAEA, INDC(NDS)-0833, 2021). A site's number counts its element's sites in the structure's order.", "Spin–orbit coupling is left out, which can move the gradients at and beside In. In our tests it moved some heavy elements' by next to nothing, and Bi's in Bi₂Se₃ by over half.", "The gradient at Ni is less sure than the known error says. In our repeats of gradients over 0.3 × 10²¹ V/m² that passed our other checks, our DFT code's and VASP's sizes differed by over a quarter at 17 of 48 sites of Ni and 12 of 44 of Ir, against 4% of all others."], "caution": "Some of these results are doubtful; see the notes after them.", "structure": {"cell": {"a": 9.381, "c": 4.043}, "sites": [["La", "4g", 0.1717, 0.6717, 0], ["Ni", "4g", 0.3731, 0.8731, 0], ["Pd", "2c", 0, 0.5, 0.5], ["Pd", "8j", 0.0701, 0.2081, 0.5], ["In", "2a", 0, 0, 0]], "relaxed_in": "r²SCAN", "starting_structure": "a calculated one from the Alexandria database"}, "values": {"sites": {"La": {"Vzz_1e21_V_per_m2": 2.31, "asymmetry": 0.96, "isotope": "139La", "quadrupole_coupling_size_MHz": 11.5, "highest_NQR_line_MHz": 2.22}, "Ni": {"Vzz_1e21_V_per_m2": -6.24, "asymmetry": 0.7, "isotope": "61Ni", "quadrupole_coupling_size_MHz": 24.4, "highest_NQR_line_MHz": 13.2}, "Pd1": {"Vzz_1e21_V_per_m2": -15.2, "asymmetry": 0.44, "isotope": "105Pd", "quadrupole_coupling_size_MHz": 242, "highest_NQR_line_MHz": 70.1}, "Pd2": {"Vzz_1e21_V_per_m2": -8.36, "asymmetry": 0.53, "isotope": "105Pd", "quadrupole_coupling_size_MHz": 133, "highest_NQR_line_MHz": 38.1}, "In": {"Vzz_1e21_V_per_m2": -5.05, "asymmetry": 0.0, "Vzz_axis": "along c", "isotope": "115In", "quadrupole_coupling_size_MHz": 94.3, "highest_NQR_line_MHz": 15.7}}}, "ground_state": {"method": "r²SCAN", "program": "our DFT code", "energy_above_hull_meV_per_atom": 23, "magnetic_order": "none"}, "notes_on_the_results": {"notes": ["By Löwdin's projections, In's p orbital along the axis of Vzz holds 0.77 electrons, and the two across it 0.72 each on average. These counts move charge from anions to cations, so they compare only between sites with like neighbours, and to about 0.03 electron. In our tests an imbalance of under 0.2 electron followed the gradient poorly.", "The gradient at Pd1 and Pd2 is what is left of large parts that cancel. In our repeats of gradients over 0.3 × 10²¹ V/m² that passed our other checks, our DFT code's and VASP's sizes differed by over a quarter at 3 of 36 sites of Pd and 12 of 55 of Pt.", "At La, Ni, Pd1 and Pd2, a coarser mesh of k-points may change the gradient by up to a quarter, or by 0.04 × 10²¹ V/m² where it is small.", "Where the asymmetry is near 1, Vzz's sign and axis say little."]}, "run_times": {"this_property": ["Our DFT code, r²SCAN single point with electric field gradients, 2 runs (20 atoms): 32 s (252 k-points) and 38 s (512 k-points) on 16 vCPUs (Intel Xeon).", "Our DFT code, r²SCAN single point (20 atoms, 252 k-points): 27 s on 16 vCPUs (AMD EPYC).", "Together these used 26 vCPU-minutes."]}}